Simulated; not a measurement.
{"stack_from_the_bottom_up": "Cu(111) | TiAl(101)", "subject": "The electrical resistance and the adhesion of a clean, sharp join of two conductors, as at the floor of a via in a chip's wiring.", "series": ["Sharp joins with Cu(111) (what changes is the other conductor, and with it the match of the lattices)", "Sharp joins with TiAl(101) (what changes is the other conductor, and with it the match of the lattices)"], "method": {"structure": "Plane-wave PAW r²SCAN in our DFT code, at 0 K, with a smooth cutoff centred on 450 eV and no spin–orbit coupling. The slab has 160 atoms and 98 Å², with vacuum beyond it and a dipole correction. Its crystals share one plane lattice, at which each bulk was relaxed along the normal. Each lead's outer planes keep that bulk's spacing, and the upper ones move as one block. The rest was relaxed with 8 k-points in the plane and 0.2 eV of Gaussian smearing, with spin. The candidate forms were ranked without spin, and only the lowest few were tried with it.", "search": "The learned potentials PET-MAD-XS and PET-MAD proposed forms, in 360 relaxations and short anneals. Those varied each crystal's translation and twin, and the number of each lead's atoms at its face (by whole formula units), which come from or go to its bulk. 2 of 2 independent searches ended within 0.01 J/m² of PET-MAD's lowest. r²SCAN relaxed 6 forms, and the lowest that kept both leads' crystals whole is given. The faces, their terminations and orientation, and the repeat were chosen, and not searched. The interfaces were kept sharp, so mixing and reaction weren't tried.", "resistance": "Landauer transmission at zero bias between two semi-infinite perfect crystals, from plane-wave PAW DFT in our DFT code, in r²SCAN, PBEsol and LAK (the meta-GGA of Lebeda, Aschebrock and Kümmel), all on one structure. The junction's potential comes from a slab of 320 atoms, with about 15 Å or more of each crystal, k-points that span 38 Å or more, a Gaussian smearing of 0.1 eV and no search for lower electronic states. Each crystal's potential comes from a bulk run of its own. The plane waves fade out smoothly around 450 eV in r²SCAN, 360 eV in PBEsol and 570 eV in LAK. The conductance per area, G, is averaged over the electrons' energies at 300 K, with the atoms at rest, and is summed over 50 inequivalent k-points in r²SCAN, on a fixed mesh of 12×8. With G₁ and G₂ the perfect crystals' ballistic conductances, the specific resistance is 1/G − (1/G₁ + 1/G₂)/2, a formula that takes the arriving electrons' directions to be randomised. 1 fΩ m² is 10⁻¹⁵ Ω m².", "adhesion": "The work of adhesion parts two materials. A bare lead is left with a perfect, pure face, for which any atoms come from or go to its bulk. Each half keeps the stack's plane lattice, and was shaken and relaxed by r²SCAN, with no search for reconstructions. The energies are single points with 18 k-points and 0.15 eV of smearing, extrapolated to none, each with a search for lower electronic states, which tries other magnetic orders in r²SCAN only. PBEsol and RPBE use r²SCAN's structures, scaled evenly to their own mean volume of the two leads."}, "checks_and_errors": {"resistance": "This method missed its lab check. On sharp joins of 27 pairs of elemental metals, the main method differed from the resistances measured in cold, mostly sputtered multilayers by a factor of 1.8 on average, with 16 too high, and several off by over threefold. A magnet counted by a quarter of the sum of its two spins' resistances. Without the 4 pairs that mix most in those samples the mean factor was 1.6. Where two pairs' measurements differ by over 75%, it ordered them rightly 83% of the time. Through a layer of h-BN it was many orders of magnitude under the one measurement, whose transferred sheet may not have been in clean contact. We found no usable measurement for a conducting liner, a residue or a compound's join. As a second code, SIESTA with TBtrans repeated 88 of our smaller junctions in PBEsol, on the same structures and by the same formula. Of those, 53 had a liner or residue, and 81 were drawn at random. It gave no result on 2 more. It hadn't finished 2 more. Our DFT code's whole resistance differed from SIESTA's by a median 1.9%, and by at most 17%.", "adhesion": "Works of adhesion missed our lab check, on 12 similar pairs, nearly all with Cu. Clean cells at 0 K differed from the measurements, most of which were made hot, by 99% of their size on average (10 too high).", "our_tests_of_these_stacks": "In 12 stacks, longer leads with refined k-points moved the resistance by under 4%, but by 9% through graphene. In eight, denser k-points moved the work by under 1%. Relaxing 4 Å more of each lead moved the work by up to 3%, and the resistance by up to 4% in six joins and by 5, 9 and 21% through three crystalline films. In 12 joins drawn at random, a search of twice the effort from another seed found a form over 0.01 J/m² lower once, by 0.02 J/m². Another orientation can change both values far more. ", "limits": "A real join is often rough, mixed or contaminated. A small repeat has no widely spaced misfit dislocations, and fixes the crystals' orientation and strain."}, "layers_in_r²SCAN": {"lower Cu": {"crystal": "fcc", "surface_cells": 18, "principal_strains_in_the_plane_percent": [-0.3, -1.0], "strain_along_the_normal_percent": 0.4}, "upper TiAl": {"crystal": "L10", "surface_cells": 7, "principal_strains_in_the_plane_percent": [1.0, 0.3], "strain_along_the_normal_percent": -0.3, "least_angle_between_its_closest_rows_and_those_of_the_crystal_below_deg": 19}, "atoms_added_to_the_lower_and_the_upper_lead's_perfect_face": [0, 0]}, "resistance": {"by_method": {"r²SCAN": {"specific_resistance_fOhm_m2": 1.11, "conductance_per_fOhm_m2": 0.4634, "perfect_crystal's_ballistic_conductance_per_fOhm_m2": {"lower Cu": 1.12, "upper TiAl": 0.837}, "percent_of_channels_reflected": {"lower Cu": 58.5, "upper TiAl": 44.7}, "percent_that_must_reflect_for_want_of_a_channel_at_the_same_wavevector_of_this_cell": {"lower Cu": 25.0, "upper TiAl": 0.0}, "change_in_the_resistance_on_every_other_k_point_percent": 0.3}, "PBEsol": {"specific_resistance_fOhm_m2": 1.1, "conductance_per_fOhm_m2": 0.471, "perfect_crystal's_ballistic_conductance_per_fOhm_m2": {"lower Cu": 1.11, "upper TiAl": 0.87}, "percent_of_channels_reflected": {"lower Cu": 57.7, "upper TiAl": 45.9}, "percent_that_must_reflect_for_want_of_a_channel_at_the_same_wavevector_of_this_cell": {"lower Cu": 22.0, "upper TiAl": 0.0}, "change_in_the_resistance_on_every_other_k_point_percent": 0.6}, "LAK": {"specific_resistance_fOhm_m2": 1.11, "conductance_per_fOhm_m2": 0.4627, "perfect_crystal's_ballistic_conductance_per_fOhm_m2": {"lower Cu": 1.12, "upper TiAl": 0.829}, "percent_of_channels_reflected": {"lower Cu": 58.6, "upper TiAl": 44.2}, "percent_that_must_reflect_for_want_of_a_channel_at_the_same_wavevector_of_this_cell": {"lower Cu": 26.0, "upper TiAl": 0.0}, "change_in_the_resistance_on_every_other_k_point_percent": 1.6}}, "range_across_methods_as_percent_of_their_mean": 1.2, "what_it_adds_to_a_via_of_10_by_10_nm_in_r²SCAN_ohm": 11.1, "specific_resistance_if_the_join_scattered_every_electron_at_random_from_r²SCAN's_leads_fOhm_m2": 1.05, "spin": "These resistances are without spin. "}, "adhesion": {"lower Cu | upper TiAl": {"work_of_adhesion_J_m2": {"r²SCAN": 2.8, "PBEsol": 3.14, "RPBE": 2.27}, "work_functions_of_the_parted_faces_in_r²SCAN_eV": {"lower half": 4.88, "upper half": 4.34}}}, "other_low_forms": [{"r²SCAN_energy_over_the_given_form_J_m2": 0.003, "r²SCAN_specific_resistance_fOhm_m2": 1.11}], "bonds_and_charges_in_r²SCAN": {"lower Cu | upper TiAl": {"spacing_of_the_two_first_layers_A": 2.23, "their_ranges_of_heights_A": [0.35, 0.13], "pairs_of_the_two_materials": {"Cu-Al": {"shortest_A": 2.38, "within_3.04_A": {"per_nm2": 19.3, "mean_A": 2.62}}, "Cu-Ti": {"shortest_A": 2.45, "within_3.32_A": {"per_nm2": 24.4, "mean_A": 2.82}}}, "atoms_at_the_interface": {"lower Cu": {"Cu": {"atoms": 18, "mean_bader_charge_e": -0.3, "mean_hirshfeld_moment_muB": 0.02}}, "upper TiAl": {"Ti": {"atoms": 7, "mean_bader_charge_e": 0.91, "mean_hirshfeld_moment_muB": 0.73}, "Al": {"atoms": 7, "mean_bader_charge_e": -0.15, "mean_hirshfeld_moment_muB": 0.04}}}}, "the leads' deeper relaxed planes": {"lower Cu": {"Cu": {"atoms": 36, "mean_bader_charge_e": 0.0, "mean_hirshfeld_moment_muB": 0.0}}, "upper TiAl": {"Ti": {"atoms": 14, "mean_bader_charge_e": 0.77, "mean_hirshfeld_moment_muB": -0.22}, "Al": {"atoms": 14, "mean_bader_charge_e": -0.76, "mean_hirshfeld_moment_muB": 0.0}}}, "net_bader_charge_e_per_nm2": {"lower Cu": -5.6, "upper TiAl": 5.6}}, "notes": ["r²SCAN found moments of up to 1.4 μB in the stack and 1.4 μB in the upper half, counting the slab's far faces.", "RPBE found moments of up to 1.0 μB in the stack and 1.1 μB in the upper half, counting the slab's far faces.", "PBEsol found moments of up to 0.7 μB in the upper half, counting the slab's far faces."], "structure": {"about": "The relaxed slab. Its first 36 atoms and its next 28 are perfect crystal, which the lower and the upper lead continue.", "cell_A": [[7.5356, 0.0, 0.0], [-0.0919, 13.0646, 0.0], [0.0, 0.0, 33.0]], "atoms_A": [["Cu", 2.525, 2.908, 8.573], ["Cu", 1.254, 5.086, 8.573], ["Cu", -0.018, 7.263, 8.573], ["Cu", 6.247, 9.44, 8.573], ["Cu", 4.976, 11.618, 8.573], ["Cu", 3.796, 0.731, 8.573], ["Cu", 5.037, 2.908, 8.573], ["Cu", 3.766, 5.086, 8.573], ["Cu", 2.494, 7.263, 8.573], ["Cu", 1.223, 9.44, 8.573], ["Cu", -0.048, 11.618, 8.573], ["Cu", 6.308, 0.731, 8.573], ["Cu", 0.013, 2.908, 8.573], ["Cu", 6.277, 5.086, 8.573], ["Cu", 5.006, 7.263, 8.573], ["Cu", 3.735, 9.44, 8.573], ["Cu", 2.464, 11.618, 8.573], ["Cu", 1.284, 0.731, 8.573], ["Cu", 1.272, 3.635, 6.5], ["Cu", 0.001, 5.813, 6.5], ["Cu", 6.265, 7.99, 6.5], ["Cu", 4.994, 10.167, 6.5], ["Cu", 3.723, 12.345, 6.5], ["Cu", 2.544, 1.458, 6.5], ["Cu", 3.784, 3.635, 6.5], ["Cu", 2.513, 5.813, 6.5], ["Cu", 1.242, 7.99, 6.5], ["Cu", -0.03, 10.167, 6.5], ["Cu", 6.235, 12.345, 6.5], ["Cu", 5.055, 1.458, 6.5], ["Cu", 6.296, 3.635, 6.5], ["Cu", 5.025, 5.813, 6.5], ["Cu", 3.754, 7.99, 6.5], ["Cu", 2.482, 10.167, 6.5], ["Cu", 1.211, 12.345, 6.5], ["Cu", 0.032, 1.458, 6.5], ["Ti", 3.599, 5.919, 23.94], ["Ti", 6.855, 2.187, 23.94], ["Ti", 2.483, 11.519, 23.94], ["Ti", 5.739, 7.786, 23.94], ["Ti", 1.459, 4.053, 23.94], ["Ti", 4.715, 0.32, 23.94], ["Ti", 0.343, 9.652, 23.94], ["Al", 3.041, 8.719, 23.94], ["Al", 6.297, 4.986, 23.94], ["Al", 2.017, 1.253, 23.94], ["Al", 5.181, 10.585, 23.94], ["Al", 0.901, 6.853, 23.94], ["Al", 4.157, 3.12, 23.94], ["Al", 7.321, 12.452, 23.94], ["Ti", 2.545, 7.128, 26.245], ["Ti", 5.8, 3.396, 26.245], ["Ti", 1.429, 12.728, 26.245], ["Ti", 4.684, 8.995, 26.245], ["Ti", 0.405, 5.262, 26.245], ["Ti", 3.66, 1.529, 26.245], ["Ti", 6.824, 10.861, 26.245], ["Al", 1.987, 9.928, 26.245], ["Al", 5.242, 6.195, 26.245], ["Al", 0.963, 2.463, 26.245], ["Al", 4.127, 11.794, 26.245], ["Al", 7.382, 8.062, 26.245], ["Al", 3.103, 4.329, 26.245], ["Al", 6.358, 0.596, 26.245], ["Cu", 6.274, 0.729, 14.872], ["Cu", 5.075, 2.83, 14.826], ["Cu", 3.743, 4.965, 14.834], ["Cu", 2.464, 7.291, 14.914], ["Cu", 1.304, 9.448, 14.816], ["Cu", -0.025, 11.548, 14.81], ["Cu", 1.181, 0.679, 14.844], ["Cu", 0.059, 2.988, 14.784], ["Cu", 6.261, 5.074, 14.704], ["Cu", 4.89, 7.166, 14.776], ["Cu", 3.778, 9.482, 14.867], ["Cu", 2.455, 11.62, 14.564], ["Cu", 3.65, 0.741, 14.762], ["Cu", 2.474, 2.9, 14.912], ["Cu", 1.225, 5.231, 14.793], ["Cu", 7.393, 7.355, 14.827], ["Cu", 6.207, 9.477, 14.853], ["Cu", 4.915, 11.72, 14.807], ["Cu", 5.019, 1.437, 12.731], ["Cu", 3.757, 3.605, 12.735], ["Cu", 2.506, 5.832, 12.737], ["Cu", 1.209, 7.98, 12.744], ["Cu", -0.054, 10.149, 12.732], ["Cu", 6.215, 12.342, 12.737], ["Cu", -0.013, 1.467, 12.738], ["Cu", 6.261, 3.618, 12.697], ["Cu", 4.981, 5.789, 12.686], ["Cu", 3.705, 8.004, 12.739], ["Cu", 2.466, 10.142, 12.652], ["Cu", 1.157, 12.366, 12.656], ["Cu", 2.479, 1.479, 12.711], ["Cu", 1.262, 3.669, 12.723], ["Cu", -0.032, 5.837, 12.692], ["Cu", 6.202, 7.99, 12.73], ["Cu", 4.965, 10.181, 12.732], ["Cu", 3.71, 12.361, 12.636], ["Cu", 3.774, 2.18, 10.645], ["Cu", 2.511, 4.366, 10.65], ["Cu", 1.237, 6.535, 10.643], ["Cu", -0.042, 8.706, 10.655], ["Cu", 6.228, 10.889, 10.652], ["Cu", 5.058, 0.01, 10.626], ["Cu", 6.283, 2.181, 10.645], ["Cu", 5.012, 4.354, 10.631], ["Cu", 3.745, 6.544, 10.644], ["Cu", 2.468, 8.705, 10.628], ["Cu", 1.196, 10.888, 10.633], ["Cu", 0.013, 0.012, 10.631], ["Cu", 1.253, 2.192, 10.644], ["Cu", -0.008, 4.362, 10.644], ["Cu", 6.252, 6.54, 10.633], ["Cu", 4.98, 8.718, 10.652], ["Cu", 3.721, 10.893, 10.617], ["Cu", 2.53, 0.015, 10.623], ["Ti", 6.71, 2.328, 17.068], ["Ti", 2.336, 11.665, 17.011], ["Ti", 5.63, 7.943, 17.063], ["Ti", 1.333, 4.181, 17.084], ["Ti", 4.618, 0.448, 17.065], ["Ti", 0.179, 9.807, 17.07], ["Ti", 3.467, 6.082, 17.109], ["Al", 6.158, 5.148, 17.079], ["Al", 1.947, 1.439, 17.024], ["Al", 5.037, 10.667, 16.987], ["Al", 0.807, 6.966, 17.02], ["Al", 4.015, 3.288, 17.004], ["Al", 7.195, 12.641, 16.975], ["Al", 2.855, 8.835, 17.038], ["Ti", 5.68, 3.535, 19.319], ["Ti", 1.311, 12.872, 19.287], ["Ti", 4.559, 9.124, 19.314], ["Ti", 0.291, 5.401, 19.326], ["Ti", 3.549, 1.667, 19.318], ["Ti", 6.686, 11.011, 19.295], ["Ti", 2.424, 7.267, 19.345], ["Al", 5.132, 6.338, 19.344], ["Al", 0.848, 2.591, 19.329], ["Al", 3.996, 11.916, 19.31], ["Al", 7.269, 8.197, 19.334], ["Al", 2.989, 4.461, 19.341], ["Al", 6.244, 0.728, 19.326], ["Al", 1.861, 10.068, 19.317], ["Ti", 4.649, 4.718, 21.634], ["Ti", 0.369, 0.981, 21.624], ["Ti", 3.529, 10.314, 21.623], ["Ti", 6.791, 6.587, 21.635], ["Ti", 2.509, 2.85, 21.633], ["Ti", 5.664, 12.184, 21.623], ["Ti", 1.394, 8.452, 21.636], ["Al", 4.093, 7.52, 21.643], ["Al", 7.345, 3.782, 21.638], ["Al", 3.061, 0.049, 21.625], ["Al", 6.229, 9.387, 21.631], ["Al", 1.95, 5.649, 21.644], ["Al", 5.206, 1.918, 21.637], ["Al", 0.83, 11.253, 21.625]]}, "run_times": ["r²SCAN relaxation of a bulk crystal, in our DFT code (1 atoms): 5 s on 8 vCPUs (AMD EPYC).", "r²SCAN relaxation of a bulk crystal, in our DFT code (2 atoms): 12 s on 16 vCPUs (AMD EPYC).", "r²SCAN relaxation of the bulk crystals on their common plane lattice, in our DFT code (2 atoms): 190 s on 16 vCPUs (Intel Xeon).", "search for the stack's forms with the learned potentials PET-MAD-XS and PET-MAD, 2 runs (160 atoms): 673 to 694 s each on 16 vCPUs (AMD EPYC).", "r²SCAN relaxation of the stack, in our DFT code, 7 runs (158 to 160 atoms): 153 to 950 s each on 32 vCPUs (AMD EPYC, Intel Xeon).", "r²SCAN single point of a strained bulk crystal, in our DFT code (1 atoms): 102 s on 16 vCPUs (Intel Xeon).", "r²SCAN single point, in our DFT code, 2 runs (160 atoms): 395 to 522 s each on one H100.", "r²SCAN relaxation of the stack, in our DFT code (160 atoms): 42 s on one H100.", "r²SCAN single point, in our DFT code, 2 runs (160 atoms): 6,819 to 12,427 s each on 60 vCPUs (AMD EPYC).", "r²SCAN relaxation of one of the parted halves, in our DFT code, 3 runs (70 to 90 atoms): 98 to 412 s each on 16 vCPUs (Intel Xeon).", "r²SCAN single point, in our DFT code, 3 runs (70 to 90 atoms): 1,476 to 9,051 s each on 16 vCPUs (Intel Xeon, Intel Xeon Platinum 8259CL, Intel Xeon Platinum 8488C).", "PBEsol relaxation of a bulk crystal, in our DFT code (1 atoms): 5 s on 8 vCPUs (AMD EPYC).", "PBEsol relaxation of a bulk crystal, in our DFT code (2 atoms): 17 s on 16 vCPUs (AMD EPYC).", "PBEsol single point, in our DFT code, 2 runs (70 to 90 atoms): 200 to 699 s each on 16 vCPUs (AMD EPYC, Intel Xeon).", "RPBE relaxation of a bulk crystal, in our DFT code (1 atoms): 5 s on 8 vCPUs (AMD EPYC).", "RPBE relaxation of a bulk crystal, in our DFT code (2 atoms): 25 s on 16 vCPUs (Intel Xeon).", "RPBE single point, in our DFT code, 2 runs (70 to 90 atoms): 378 to 617 s each on 16 vCPUs (AMD EPYC, Intel Xeon 6975P-C).", "PBEsol single point, in our DFT code (160 atoms): 57 s on one H100.", "RPBE single point, in our DFT code (160 atoms): 60 s on one H100.", "r²SCAN transmission in our DFT code, 3 runs (320 atoms): 158 to 1,226 s each on one H100.", "PBEsol transmission in our DFT code (320 atoms): 132 s on one H100.", "LAK transmission in our DFT code (320 atoms): 281 s on one H100."]}